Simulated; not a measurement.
{"formula": "MnU2N3", "space_group": "Immm", "property": "surface energy and work function", "of": {"face": "(0 0 1)", "termination": "N, with U at 0.26 Å beneath it as cut"}, "method": {"name": "r²SCAN on a slab", "program": "dft", "known_error": "In our r²SCAN tests on four faces of Fe and Ni, work functions were 0.25 to 1.0 eV too low, and Fe's mean surface energy matched measurement; other magnets' are untested."}, "notes": ["The slab was started in the crystal's magnetic order, and no other was tried at the face.", "Its f electrons can settle in other orbitals than the crystal's, which isn't checked directly. In our tests that moved a metal's surface energy by about 0.1 J/m², and made an oxide's far too high.", "The surface stress is rough: in our test on one face of a metal, it went from 0.8 to 1.9 N/m with the mesh and the thickness.", "The moments are sizes, for each element's outermost atoms, however deep those lie. Each is within a sphere whose radius is about 0.4 of its atom's shortest bond, so a change in that bond at the face changes the value by that alone.", "The cut breaks 31.3 U–U (3.59 Å) and 15.7 U–N (2.28 Å) bonds per nm², for the two new faces together.", "The slab is bare and stoichiometric. A learned potential (PET-OMat) chose its cut and starting positions, from which r²SCAN relaxed it. A reconstruction may have been missed, and no other thickness was tried.", "The values leave out spin–orbit coupling.", "The remaining notes are on the crystal's structure and ground state.", "A partly filled 5f shell has several states in r²SCAN, and a calculation can end in one that is up to 0.1 eV per atom above the lowest, with another gap and another ranking of the magnetic orders. In our tests, r²SCAN's volumes for metals with moments on uranium ran from 4% too small to 7% too large. In our tests against measurement, r²SCAN bound U₂N₃ too strongly, by 0.12 to 0.15 eV per atom, though it had UN's formation energy right.", "DFT can miss strong correlation in the 5f bands of uranium, so the real states at the Fermi level may be quite different.", "r²SCAN can give a metal moments that are too large, or that the real one lacks, and can choose the wrong order."], "caution": "The crystal's structure or ground state is in some doubt; see the notes after the results.", "values": {"surface_energy_J_per_m2": 1.61, "work_function_eV": 2.54, "tensile_surface_stress_averaged_over_directions_N_per_m": 4.9, "outer_atoms_move_out_from_slab_middle_A": {"N": -0.01}, "moment_within_spheres_of_topmost_atoms_μB": {"U": 1.89, "Mn": 2.36}, "their_moment_within_spheres_in_the_crystal_μB": {"U": 1.61, "Mn": 2.29}}, "structure": {"cell": {"a": 3.359, "b": 3.803, "c": 12.154}, "sites": [["Mn", "2a", 0, 0, 0], ["U", "4i", 0, 0, 0.3545], ["N", "2d", 0.5, 0, 0.5], ["N", "4i", 0, 0, 0.1669]], "relaxed_in": "r²SCAN", "starting_structure": "a calculated one from the Materials Project", "slab": {"atoms": 12, "thickness_A": 12.2, "surface_cell": {"a": 3.36, "b": 3.8, "gamma": 90.0}}}, "ground_state": {"method": "r²SCAN", "program": "dft", "energy_above_hull_meV_per_atom": 2, "magnetic_order": "ferrimagnetic"}, "notes_on_the_results": {"notes": ["The remaining notes are on the crystal's structure and ground state.", "The ground state's moments on uranium are the spins alone, without the orbital moments that spin–orbit coupling brings. The real moments on uranium, and their order, may be quite different, and in many such metals they vanish."]}, "run_times": {"this_property": ["The learned potential PET-OMat, first guess at the structure, which DFT may not use (6 atoms): 13 s on 4 vCPUs (AMD EPYC).", "The learned potential PET-OMat, screening and relaxations of candidate slabs, 4 runs (at most 96 atoms): from 32 s (1 face) to 2.7 min (12 faces) on 16 vCPUs, summing to 4.7 min.", "r²SCAN relaxation in a fixed cell, 4 runs (spin-polarised, cell with vacuum): from 30 s (12 atoms, 110 k-points, 5 steps) to 4.5 min (36 atoms, 33 k-points, 7 steps) on 16 vCPUs (Intel Xeon), summing to 11 min.", "r²SCAN single point, 8 runs (spin-polarised): from 26 s (12 atoms, 255 k-points, cell with vacuum) to 3.8 min (18 atoms, 153 k-points, cell with vacuum) on 16 vCPUs (Intel Xeon), summing to 14 min.", "Together these used 7.9 vCPU-hours.", "These runs were for 4 cuts of its faces together."]}}